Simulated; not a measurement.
{"formula": "BaIn2P2", "space_group": "P6_3/mmc", "property": "lattice thermal conductivity", "of": {"temperature_K": 300}, "method": {"name": "the phonons' Boltzmann equation with three-phonon, four-phonon and isotope scattering, and wave-like tunnelling between branches, on forces from r²SCAN+rVV10", "program": "The DFT code, phono3py 4.13 and FourPhonon 1.3, with our own scripts for the force constants", "known_error": "In our test of r²SCAN near 300 K on 44 crystals that are bonded in three dimensions, it lay typically 13% above single crystals' measured values and 50% above polycrystals', and one in ten was off by a factor of 2."}, "notes": ["The crystal is taken as perfectly ordered, and any mixing of its elements on one kind of site, as in a solid solution, would usually lower the conductivity, and greatly if their masses differ widely.", "The conductivity is a mean over directions, for the perfect lattice as it is at 0 K, whether or not that survives to this temperature.", "The force constants were fitted to the forces in 68 randomly displaced supercells, with Born charges found by perturbation theory with r²SCAN.", "The strongest bonds set the cubic forces' share, which says little of a loosely held atom.", "The carriers' medians are weighted by the heat that each mode carries, and that of the free path needn't be the product of the other two. These medians follow whichever modes still carry the heat, so more scattering can raise them.", "Branches are counted from the lowest at each wavevector.", "The phonons' mesh has 867 wavevectors, and a listed mode's share of the heat is that of all its equivalent wavevectors together. The modes nearest Γ also stand for the longer waves that the mesh misses, so their shares, and those of the lowest frequencies, depend on the mesh.", "Tunnelling between branches is in the conductivity, and is left out of the shares of the heat and of the medians.", "The grains' walls are taken to scatter every phonon. The values by axis within one grain include tunnelling.", "Wavevectors q are in the reciprocal axes of the conventional cell."], "caution": "Some of these results are doubtful; see the notes after them.", "values": {"conductivity_W_per_m_K": 7.5, "conductivity_by_axis_W_per_m_K": {"a": 8.6, "b": 8.6, "c": 5.2}, "isotopically_pure_conductivity_W_per_m_K": 7.5, "conductivity_in_100_nm_grains_W_per_m_K": 4.0, "conductivity_by_axis_within_one_100_nm_grain_W_per_m_K": {"a": 4.7, "b": 4.7, "c": 2.6}, "frequency_below_which_heat_is_carried_in_100_nm_grains_cm-1": {"50%": 66, "90%": 116}, "percent_of_heat_by_the_lowest_three_branches_in_100_nm_grains": 37, "lattice_thermal_diffusivity_mm2_per_s": 5.3, "isochoric_heat_capacity_MJ_per_m3_K": 1.4, "heat_carriers": {"median_free_path_nm": 56, "median_speed_km_per_s": 2.2, "median_lifetime_ps": 29, "percent_of_heat_capacity_that_carries_half_the_heat": 1.5}, "frequency_below_which_heat_is_carried_cm-1": {"50%": 47, "90%": 106}, "percent_of_heat_by_frequency_cm-1": {"0 to 20": 10, "20 to 40": 32, "40 to 60": 20, "60 to 80": 18, "80 to 100": 8, "100 to 120": 9, "over 120": 5}, "percent_of_heat_by_branch": {"1": 15, "2": 18, "3": 16, "4": 9, "5": 14, "6": 2, "7 to 30": 26}, "modes_that_carry_the_most_heat": [{"branch": 3, "at": "q = (1/17, 0, 0)", "equivalent_wavevectors": 6, "frequency_cm-1": 24, "speed_km_per_s": 4.3, "lifetime_ps": 140, "percent_of_heat": 6.0}, {"branch": 2, "at": "q = (1/17, 0, 0)", "equivalent_wavevectors": 6, "frequency_cm-1": 14, "speed_km_per_s": 2.5, "lifetime_ps": 310, "percent_of_heat": 4.4}, {"branch": 2, "at": "q = (1/17, 0, 1/3)", "equivalent_wavevectors": 12, "frequency_cm-1": 22, "speed_km_per_s": 2.5, "lifetime_ps": 120, "percent_of_heat": 3.6}, {"branch": 5, "at": "q = (1/17, 0, 1/3)", "equivalent_wavevectors": 12, "frequency_cm-1": 35, "speed_km_per_s": 4.0, "lifetime_ps": 47, "percent_of_heat": 3.5}, {"branch": 1, "at": "q = (1/17, 0, 0)", "equivalent_wavevectors": 6, "frequency_cm-1": 13, "speed_km_per_s": 2.4, "lifetime_ps": 230, "percent_of_heat": 3.2}, {"branch": 1, "at": "q = (1/17, 0, 1/3)", "equivalent_wavevectors": 12, "frequency_cm-1": 20, "speed_km_per_s": 2.4, "lifetime_ps": 97, "percent_of_heat": 2.6}, {"branch": 3, "at": "q = (1/17, 1/17, 0)", "equivalent_wavevectors": 6, "frequency_cm-1": 40, "speed_km_per_s": 3.8, "lifetime_ps": 89, "percent_of_heat": 2.4}, {"branch": 5, "at": "q = (1/17, 1/17, 1/3)", "equivalent_wavevectors": 12, "frequency_cm-1": 47, "speed_km_per_s": 3.7, "lifetime_ps": 46, "percent_of_heat": 2.3}], "heat_capacity_weighted_anharmonic_linewidth_percent_of_frequency": 1.2, "cubic_forces_at_classical_thermal_displacements_percent_of_harmonic": 19, "four_phonon_percent_of_heat_carrying_phonons_scattering": 9, "tunnelling_percent_of_conductivity": 1}, "structure": {"cell": {"a": 4.177, "c": 18.349}, "sites": [["Ba", "2a", 0, 0, 0], ["In", "4f", "1/3", "2/3", 0.1743], ["P", "4f", "1/3", "2/3", 0.6148]], "relaxed_in": "r²SCAN+rVV10", "starting_structure": "a guess, made by putting other elements into another crystal's structure, and relaxing or resizing it with learned potentials"}, "ground_state": {"method": "r²SCAN+rVV10", "program": "dft", "energy_above_hull_meV_per_atom": 6, "magnetic_order": "none"}, "notes_on_the_results": {"notes": ["The conductivity would be 11% higher without four-phonon scattering, and 3% lower in the relaxation-time approximation.", "Our own correction for the longest sound waves, which phono3py's mesh samples poorly, gives 11% of the conductivity.", "By the fitted force constants, the lowest optical mode at Γ is 33 cm⁻¹, moving the atoms mostly perpendicular to c, with 51% of its kinetic energy on In, 37% on Ba and 12% on P; and the lowest mode of the waves that double the cell, at A, is 22 cm⁻¹, moving the atoms mostly perpendicular to c, with 53% of its kinetic energy on In, 33% on Ba and 14% on P. Under 40 cm⁻¹ the fit can be off by tens of cm⁻¹, and can hide a weak instability. A mode can be low because its atoms are heavy, so these shares needn't show which atom is held most loosely.", "A separate calculation of its harmonic spectrum, by frozen waves, found no imaginary mode at its own wavevectors.", "The remaining notes are on the crystal's structure and ground state.", "The crystal lies 6 meV per atom above another structure of this formula, a measured one (COD 2017325) in space group P2_1/m.", "At its size, the gap in r²SCAN+rVV10 is typically 20 to 40% too narrow, by our tests, and can be under half the real one."]}, "run_times": {"this_property": ["Drawing of randomly displaced supercells: 1 s on 4 vCPUs (AMD EPYC).", "r²SCAN+rVV10 single point, 72 runs: from 6 s (40 atoms, 6 k-points) to 33 s (50 atoms, 24 k-points) on 16 vCPUs (AMD EPYC), summing to 12 min.", "r²SCAN DFPT permittivity and Born charges with their ground state (10 atoms, 162 k-points, further k-points of its own for the field's response): 36 s on 16 vCPUs (AMD EPYC).", "phono3py and FourPhonon, phonon Boltzmann transport with three-phonon scattering and randomly sampled four-phonon processes, after a fit of force constants to given forces (10 atoms, 867 three-phonon q-points): 2.4 min on 16 vCPUs (AMD EPYC).", "Together these used 4.1 vCPU-hours."]}}